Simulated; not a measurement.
{"material": "amorphous SiO₂/largely crystalline HfO₂ with an oxide layer of 75% Al and 25% B", "family": "dipole layers between amorphous silica and largely crystalline hafnia", "design": {"dopant": "Al", "codopant": "B", "share": 25}, "added_cations_1e14_per_cm2": {"Al": 5.44, "B": 1.81}, "method": "Learned potentials made this structure. NEP89 quenched the two films, and PET-MAD relaxed them, and then, with every mass set to 25 u, melted the middle of the stack at 5000 K, held it at 3200 K for 4.5 ps, cooled it to 1400 K in 9 ps and then to 100 K, and relaxed it. r²SCAN at 500 eV (PAW, Γ point, dipole correction) then relaxed it for up to 12 steps, towards 0.12 eV/Å. Atoms tagged 0 stayed where the potentials put them, and those tagged 2 moved as one body. The undoped stacks' and crystalline oxides' values were calculated beforehand in the DFT code, with the same PAW files. A threshold shift is the vacuum step of a blank, which is the same stack with a layer of HfO₂, less this stack's.", "check_against_measurements": "This method missed its check: for six elements, differences between mean shifts were 0.32 V off, where 0.25 was allowed and predicting no change gives 0.44. That supports a large change's direction, and not its size. The other quantities are unchecked. Measured with Al alone, in other stacks: +40 mV for each 10¹⁴/cm² (Suarez-Segovia et al., IEEE Electron Device Letters), and +0.12 V for 0.56 nm of its oxide (Zheng et al., IEEE Transactions on Electron Devices, 2022). No measured shift was compared for B.", "limits": "There is no silicon channel, gate metal or fixed charge, and the layer was put at the interface by hand. The potentials have no explicit long-range electrostatics. PET-MAD's energies favour large dipoles more than r²SCAN's do, so it probably exaggerates differences between layers. The slab's free faces can set its gap. The melt's height is fixed by an assumed volume for each oxide, which the added thickness mostly repeats.", "note": "This is one small glass. Its step scatters from glass to glass by 0.6 to 1.2 V, depending on the layer, so only the mean of many is a prediction. A state's shares are as the DFT code divides it among the atoms, and another division would give other shares.", "zero_of_the_shifts": "The blank only adds HfO₂ to HfO₂, which should shift nothing, yet its vacuum step lies 0.26 ± 0.05 V from that of the stack with no layer, for an unknown cause. So the zero of these shifts is unsure by about that much, and those from the blank were mostly more negative than the measured ones.", "threshold_shift_of_all_cells_V": {"mean": 0.13, "standard_error": 0.077, "cells": 128, "mean_from_the_stack_with_no_layer": 0.394}, "r2SCAN": {"vacuum_step_hafnia_less_silica_eV": -0.378, "slab_gap_eV": 4.388, "highest_filled_state_shares": {"O": 0.95, "Si": 0.0, "Hf": 0.05, "Al": 0.0, "B": 0.0}, "lowest_empty_state_shares": {"O": 0.56, "Si": 0.11, "Hf": 0.32, "Al": 0.02, "B": 0.0}, "threshold_shift_V": -0.629, "largest_force_left_eV_per_angstrom": 0.098, "dopants": {"Al": {"effective_coordination_number": 4.37, "oxygen_bond_angstrom": 1.807, "share_of_its_oxygens_on_Si": 0.21, "share_of_its_oxygens_on_Hf": 0.67}, "B": {"effective_coordination_number": 3.43, "oxygen_bond_angstrom": 1.432, "share_of_its_oxygens_on_Si": 0.0, "share_of_its_oxygens_on_Hf": 0.57}}, "Si_O_Si_bridges": 42, "oxygens_on_one_Si": 12, "O_O_bonds": 0}, "structure_from_the_learned_potentials": {"cell_angstrom": [10.5, 10.5, 28.0], "elements": "O Si O Si O O O O O O Si O Si O O O O Si O Si O O O Si O O Si O O O O Si Si Si O O Si O Si O O O O O O O Si Si Si O Si O Si Si O Si O O O O Si O Si Si O O O O O O Si O O Hf O O Hf Hf Hf Hf O Hf O O Hf O Hf Hf Hf Hf O Hf O O O Hf O O Hf Hf O O O O O O O O O O O Hf Hf O O O O O Hf O Hf Hf O Hf Hf O O O Hf O O O O O O O Hf O O O O O O O Al O O B Al O Al Al Al O O O O O O O O Al B O", "tags": "01110011101001001010010001100110000011100011000111010000011110111111101121121222211212222111122112211222212212121121222121121112222112111112121111111111111111111111", "positions_angstrom": [[3.092, 1.121, 7.427], [1.011, 9.058, 10.391], [5.377, 6.101, 9.408], [6.72, 8.49, 10.951], [2.183, 6.984, 5.636], [3.866, 6.94, 7.676], [2.077, 1.94, 9.701], [10.202, 8.297, 9.704], [3.373, 0.216, 11.662], [9.058, 6.115, 8.345], [4.485, 9.796, 12.491], [5.565, 9.463, 7.268], [1.804, 0.98, 8.392], [0.356, 5.858, 10.333], [3.583, 2.873, 5.613], [0.832, 9.074, 6.274], [6.298, 2.562, 9.843], [8.568, 6.41, 6.834], [1.69, 10.031, 9.267], [7.041, 9.083, 7.83], [3.903, 4.361, 7.91], [2.004, 7.827, 10.886], [1.005, 6.893, 7.947], [4.42, 4.039, 6.396], [9.868, 6.897, 5.945], [7.063, 6.92, 11.194], [8.194, 2.59, 12.53], [9.535, 0.22, 5.266], [8.294, 2.97, 7.895], [2.704, 4.051, 14.565], [5.182, 8.731, 11.5], [8.001, 0.454, 5.799], [0.483, 0.132, 6.001], [3.167, 1.306, 5.822], [6.786, 10.088, 5.061], [8.024, 4.979, 6.212], [2.676, 5.506, 13.854], [5.731, 4.616, 11.509], [5.573, 3.037, 11.231], [7.524, 7.674, 7.076], [7.779, 2.079, 5.62], [0.487, 0.898, 7.448], [6.863, 8.87, 9.39], [1.638, 6.447, 14.611], [7.997, 10.326, 7.328], [5.934, 3.531, 6.602], [3.774, 6.914, 6.032], [7.789, 3.218, 9.506], [2.734, 1.704, 11.179], [3.417, 9.288, 13.712], [7.532, 3.424, 6.544], [4.127, 6.209, 14.033], [3.947, 5.738, 8.783], [5.308, 9.598, 5.672], [4.627, 8.132, 5.32], [0.841, 7.464, 6.423], [4.285, 0.281, 5.254], [8.581, 2.82, 10.925], [7.834, 9.333, 11.677], [0.568, 9.787, 11.791], [3.003, 2.687, 15.342], [4.343, 5.45, 5.568], [10.341, 6.776, 9.092], [6.459, 5.633, 10.476], [7.582, 4.797, 9.692], [2.161, 5.448, 12.316], [4.034, 2.661, 11.283], [2.878, 5.549, 9.916], [8.386, 3.621, 13.743], [1.712, 0.873, 5.189], [1.839, 6.201, 10.94], [8.78, 1.196, 12.995], [3.715, 3.16, 20.932], [1.883, 0.392, 13.684], [4.93, 4.95, 19.227], [8.916, 8.407, 22.887], [1.489, 8.555, 17.639], [10.213, 3.156, 22.515], [2.301, 8.408, 21.414], [4.965, 3.156, 22.517], [6.436, 10.156, 21.125], [6.686, 1.532, 17.567], [9.54, 5.379, 15.758], [8.965, 6.655, 20.929], [9.29, 10.133, 18.831], [8.915, 1.409, 22.887], [10.212, 6.655, 22.515], [10.214, 10.155, 22.516], [7.55, 1.406, 21.411], [9.247, 9.818, 12.913], [2.624, 8.347, 19.326], [4.04, 3.19, 18.84], [5.742, 6.539, 17.63], [8.965, 10.155, 20.93], [3.667, 8.409, 22.89], [4.13, 7.834, 15.132], [8.293, 9.804, 17.068], [3.666, 4.913, 22.891], [2.3, 4.909, 21.415], [4.052, 6.771, 18.806], [3.289, 7.619, 16.912], [0.857, 4.906, 22.937], [3.666, 1.409, 22.89], [8.916, 4.908, 22.888], [1.188, 6.658, 21.126], [6.775, 2.042, 15.38], [8.966, 3.156, 20.929], [6.109, 8.405, 22.935], [8.537, 2.729, 17.064], [6.438, 3.156, 21.126], [1.716, 1.652, 15.334], [4.964, 10.155, 22.516], [1.396, 1.516, 17.63], [3.183, 2.796, 16.956], [6.108, 1.406, 22.938], [7.903, 8.385, 19.294], [1.187, 3.156, 21.128], [1.187, 10.158, 21.127], [7.551, 4.906, 21.412], [5.755, 3.315, 17.589], [2.3, 1.408, 21.415], [6.666, 8.398, 17.496], [10.403, 8.319, 18.937], [7.55, 8.407, 21.412], [4.143, 10.231, 18.833], [2.351, 4.876, 19.202], [7.833, 1.265, 19.208], [3.715, 10.158, 20.931], [4.964, 6.656, 22.515], [6.436, 6.656, 21.124], [3.716, 6.659, 20.931], [7.755, 4.726, 19.195], [5.171, 8.475, 19.025], [0.858, 8.407, 22.939], [8.438, 6.815, 17.381], [2.583, 1.531, 19.266], [9.4, 3.33, 18.83], [0.225, 8.025, 16.125], [0.756, 3.553, 17.859], [0.858, 1.406, 22.939], [5.685, 10.276, 17.365], [6.108, 4.905, 22.937], [0.232, 10.286, 17.193], [1.307, 6.015, 17.412], [5.753, 1.543, 14.075], [5.901, 8.227, 15.595], [1.686, 1.893, 12.385], [1.1, 4.975, 18.377], [0.502, 6.317, 15.889], [8.628, 8.956, 14.498], [9.258, 6.885, 19.085], [9.686, 9.44, 15.814], [7.971, 3.433, 15.482], [5.646, 0.035, 13.269], [0.283, 10.193, 14.435], [6.441, 2.399, 12.516], [10.36, 1.445, 18.996], [5.133, 1.479, 19.086], [4.07, 1.84, 14.463], [10.286, 5.266, 19.063], [2.699, 10.262, 17.411], [6.4, 4.93, 18.03], [8.457, 5.781, 16.467], [7.355, 4.952, 16.32]]}, "structure_after_r2SCAN": {"cell_angstrom": [10.5, 10.5, 28.0], "elements": "O Si O Si O O O O O O Si O Si O O O O Si O Si O O O Si O O Si O O O O Si Si Si O O Si O Si O O O O O O O Si Si Si O Si O Si Si O Si O O O O Si O Si Si O O O O O O Si O O Hf O O Hf Hf Hf Hf O Hf O O Hf O Hf Hf Hf Hf O Hf O O O Hf O O Hf Hf O O O O O O O O O O O Hf Hf O O O O O Hf O Hf Hf O Hf Hf O O O Hf O O O O O O O Hf O O O O O O O Al O O B Al O Al Al Al O O O O O O O O Al B O", "tags": "01110011101001001010010001100110000011100011000111010000011110111111101121121222211212222111122112211222212212121121222121121112222112111112121111111111111111111111", "positions_angstrom": [[3.092, 1.121, 7.427], [1.029, 9.071, 10.33], [5.353, 6.122, 9.434], [6.685, 8.521, 10.93], [2.183, 6.984, 5.636], [3.866, 6.94, 7.676], [2.024, 2.0, 9.637], [10.198, 8.335, 9.657], [3.373, 0.321, 11.516], [9.058, 6.115, 8.345], [4.456, 9.881, 12.35], [5.565, 9.463, 7.268], [1.804, 0.98, 8.392], [0.307, 5.892, 10.33], [3.583, 2.873, 5.613], [0.832, 9.074, 6.274], [6.277, 2.637, 9.754], [8.568, 6.41, 6.834], [1.738, 10.029, 9.223], [7.041, 9.083, 7.83], [3.903, 4.361, 7.91], [2.001, 7.835, 10.824], [1.005, 6.893, 7.947], [4.42, 4.039, 6.396], [9.868, 6.897, 5.945], [7.046, 6.963, 11.212], [8.224, 2.625, 12.398], [9.535, 0.22, 5.266], [8.294, 2.97, 7.895], [2.749, 4.186, 14.434], [5.122, 8.773, 11.385], [8.001, 0.454, 5.799], [0.483, 0.132, 6.001], [3.167, 1.306, 5.822], [6.786, 10.088, 5.061], [8.024, 4.979, 6.212], [2.809, 5.604, 13.681], [5.741, 4.652, 11.51], [5.571, 3.094, 11.152], [7.524, 7.674, 7.076], [7.779, 2.079, 5.62], [0.487, 0.898, 7.448], [6.87, 8.842, 9.368], [1.886, 6.677, 14.424], [7.997, 10.326, 7.328], [5.934, 3.531, 6.602], [3.774, 6.914, 6.032], [7.784, 3.262, 9.462], [2.729, 1.812, 11.091], [3.393, 9.377, 13.554], [7.532, 3.424, 6.544], [4.288, 6.25, 13.765], [3.947, 5.738, 8.783], [5.308, 9.598, 5.672], [4.627, 8.132, 5.32], [0.841, 7.464, 6.423], [4.285, 0.281, 5.254], [8.627, 2.813, 10.802], [7.767, 9.42, 11.618], [0.598, 9.838, 11.7], [3.071, 2.796, 15.133], [4.343, 5.45, 5.568], [10.326, 6.801, 9.079], [6.46, 5.674, 10.488], [7.574, 4.84, 9.687], [2.152, 5.438, 12.219], [4.024, 2.764, 11.172], [2.808, 5.542, 9.834], [8.452, 3.726, 13.528], [1.712, 0.873, 5.189], [1.809, 6.212, 10.875], [8.755, 1.232, 12.902], [3.813, 3.342, 20.635], [1.877, 0.484, 13.54], [5.056, 5.131, 18.946], [9.014, 8.589, 22.59], [1.582, 8.722, 17.389], [10.31, 3.338, 22.218], [2.399, 8.59, 21.117], [5.062, 3.338, 22.219], [6.534, 10.338, 20.827], [6.766, 1.692, 17.314], [9.652, 5.623, 15.396], [9.063, 6.837, 20.632], [9.377, 10.315, 18.563], [9.013, 1.591, 22.589], [10.31, 6.837, 22.217], [10.312, 10.337, 22.218], [7.648, 1.588, 21.114], [9.258, 9.864, 12.77], [2.742, 8.534, 19.044], [4.16, 3.373, 18.568], [5.838, 6.704, 17.311], [9.062, 10.337, 20.632], [3.765, 8.591, 22.593], [4.181, 7.89, 14.885], [8.363, 10.004, 16.792], [3.764, 5.095, 22.594], [2.398, 5.091, 21.118], [4.164, 6.941, 18.529], [3.382, 7.748, 16.673], [0.955, 5.088, 22.64], [3.764, 1.591, 22.592], [9.014, 5.09, 22.59], [1.285, 6.84, 20.829], [6.835, 2.164, 15.157], [9.064, 3.338, 20.631], [6.207, 8.587, 22.638], [8.638, 2.887, 16.79], [6.536, 3.338, 20.829], [1.772, 1.786, 15.136], [5.062, 10.337, 22.219], [1.476, 1.679, 17.391], [3.296, 2.906, 16.724], [6.206, 1.588, 22.64], [7.991, 8.559, 18.988], [1.285, 3.338, 20.83], [1.285, 10.34, 20.83], [7.649, 5.088, 21.114], [5.864, 3.5, 17.3], [2.397, 1.589, 21.118], [6.742, 8.572, 17.194], [10.488, 8.477, 18.66], [7.648, 8.589, 21.114], [4.231, 10.402, 18.54], [2.456, 5.051, 18.897], [7.934, 1.436, 18.926], [3.813, 10.339, 20.634], [5.061, 6.837, 22.218], [6.534, 6.838, 20.827], [3.814, 6.841, 20.634], [7.866, 4.926, 18.891], [5.276, 8.648, 18.724], [0.956, 8.588, 22.642], [8.546, 7.002, 17.065], [2.697, 1.683, 18.988], [9.504, 3.512, 18.549], [0.368, 8.216, 15.837], [0.857, 3.72, 17.564], [0.956, 1.587, 22.642], [5.757, 10.451, 17.066], [6.206, 5.087, 22.64], [0.312, 10.445, 16.97], [1.387, 6.18, 17.124], [5.795, 1.597, 13.911], [5.925, 8.4, 15.302], [1.676, 2.002, 12.282], [1.196, 5.144, 18.086], [0.624, 6.516, 15.602], [8.711, 8.94, 14.326], [9.344, 7.046, 18.787], [9.743, 9.574, 15.614], [8.019, 3.564, 15.247], [5.636, 0.099, 13.108], [0.237, 10.406, 14.272], [6.477, 2.425, 12.375], [10.454, 1.63, 18.75], [5.238, 1.652, 18.802], [4.12, 1.96, 14.234], [10.389, 5.437, 18.781], [2.787, 10.418, 17.115], [6.51, 5.11, 17.731], [8.572, 5.978, 16.133], [7.48, 5.121, 16.03]]}, "run_times": ["melt and quench of 2 cells with the learned potential PET-MAD, 64 runs (164 atoms): 2,180 to 7,327 s each on 4 vCPUs (AMD EPYC, Intel Xeon).", "r²SCAN relaxation, 128 runs (164 atoms): 112 to 1,046 s each on 16 vCPUs (AMD EPYC, Intel Xeon).", "HSE06 single point, 4 runs (164 atoms): 366 to 703 s each on 16 vCPUs (AMD EPYC)."]}